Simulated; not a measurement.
{"formula": "Rh2SnAs", "space_group": "P2_1/m", "property": "orbital make-up of the electronic states", "method": {"name": "r²SCAN, with Löwdin's projections of the states", "program": "our DFT code", "known_error": "In our tests on 61 crystals, our DFT code and VASP agreed within 0.05 eV on a centre and 1 point on a share nine times in ten, but another choice of orbitals often changes a share by 10 to 60% of itself, and typically moves a centre by 0.1 eV, or by 0.3 for an early metal's d and 0.7 for a metal's p."}, "notes": ["Our DFT code projects the states on free atoms' orbitals, made orthogonal by Löwdin's method, and our own script averages over energy, so counts and shares are approximate.", "A shell's centre is the mean energy of the middle 80% of its filled states, over all its element's atoms, and its marks are the means around their 10% and 90% points. Its count includes its share of the bonds, so a formally empty shell has one too.", "Energies are from the Fermi level, and states are counted down to −12 eV, or −17 for Sn 5s, Sn 5p, As 4s and As 4p. A shell may have gaps between its marks, so its centre is a mean and needn't be a level. Weight in a distant band can pull a mark far out, and the centre too.", "Densities of states are of both spins, and are converged to about 5%, except beside narrow peaks and in dips. Those at the Fermi level are averaged over about 0.1 eV, so beside a steep edge they take in its tail.", "The rest of the states lies in shells that aren't named, such as most elements' outer s, or in no orbital, as between the atoms. Most metals' empty p shells aren't projected on, so their neighbours' counts and shares take in part of that weight.", "These states are calculated without spin–orbit coupling, which would split Sn 5p."], "structure": {"cell": {"a": 5.66, "b": 3.723, "c": 6.484, "beta": 90.1}, "sites": [["Rh", "2e", 0.002, 0.25, 0.2377], ["Rh", "2e", 0.494, 0.25, 0.3157], ["Sn", "2e", 0.2985, 0.25, 0.9205], ["As", "2e", 0.7933, 0.25, 0.5843]], "relaxed_in": "r²SCAN", "starting_structure": "a calculated one from the Open Quantum Materials Database"}, "values": {"filled_shells": {"Rh 4d": {"electrons_per_atom": 8.3, "centre_eV": -2.87, "lower_mark_eV": -5.2, "upper_mark_eV": -1.2}, "Sn 5s": {"electrons_per_atom": 1.4, "centre_eV": -7.95, "lower_mark_eV": -9.8, "upper_mark_eV": -3.6}, "Sn 5p": {"electrons_per_atom": 2.5, "centre_eV": -3.56, "lower_mark_eV": -7.3, "upper_mark_eV": -0.9}, "As 4s": {"electrons_per_atom": 1.6, "centre_eV": -12.07, "lower_mark_eV": -13.1, "upper_mark_eV": -6.9}, "As 4p": {"electrons_per_atom": 3.3, "centre_eV": -4.63, "lower_mark_eV": -6.4, "upper_mark_eV": -1.4}}, "states_at_the_fermi_level_per_eV_per_atom": 0.18, "mean_states_per_eV_per_atom_in_ranges_from_the_fermi_level": {"−1.5 to 0 eV": 0.61, "−0.3 to 0 eV": 0.23, "0 to 0.3 eV": 0.19, "0 to 1.5 eV": 0.39}, "shares_at_the_fermi_level_percent": {"Rh 4d": 53, "As 4p": 19, "Sn 5p": 17, "As 4s": 4, "Sn 5s": 3, "the rest": 5}, "states_at_the_fermi_level_per_eV_per_atom_of_its_element": {"Rh 4d": 0.19, "Sn 5s": 0.019, "Sn 5p": 0.13, "As 4s": 0.026, "As 4p": 0.14}}, "ground_state": {"method": "r²SCAN", "program": "our DFT code", "energy_above_hull_meV_per_atom": 31, "magnetic_order": "none"}, "notes_on_the_results": {"notes": ["Within 1.5 eV of the Fermi level the density of states, per eV and atom and averaged over about 0.1 eV, is highest (1.27) at the lower end of that range. Within 1.5 eV of the Fermi level it is lowest (0.18) at +0.10 eV.", "The remaining notes are on the crystal's structure and ground state.", "The crystal lies 31 meV per atom above another structure of this formula, one from Alexandria in space group P2_1/c."]}, "run_times": {"this_property": ["Our DFT code, r²SCAN single point with density of states (8 atoms, 420 k-points, 2,160-point k-mesh for the density of states): 44 s on 16 vCPUs (AMD EPYC)."]}}